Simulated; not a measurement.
{"capacitor": "A film of tetragonal (P4₂/nmc) HfO₂ (100), 8 cation planes thick, at the polar bulk's lattice, between Pt(110) electrodes", "model": "It's a periodic stack at 0 K, which starts as one domain with abrupt, coherent interfaces, though the search may move their outermost anions. One slab of the electrode joins the film's top to the next image's bottom, which shorts the capacitor. The cell's area is 78.5 Å², each plane has 6 of the film's cations, and the electrodes are strained onto it. Below, the bulk is a crystal that is held at the film's lattice in the plane, and relaxed across it. Unless a change is named, the film starts stoichiometric, with each face ending in half of a plane of O, one for each outermost cation. The face's indices are those of the fluorite's cube, and the fourfold axis lies in the plane, along the polar bulk's long axis. Polarisation is counted from the cubic fluorite's, with every O kept between its two planes of cations.", "method": "Plane-wave PAW DFT in VASP 6.6.1 at 520 eV, with 2 irreducible k-points, Gaussian smearing of 0.15 eV and no spin. For each face the learned potential PET-MAD proposed structures, from a basin-hopping search of the registry and the outermost atoms' places, at one orientation of the electrode. Where it found several low ones, they were ranked by three DFT steps each, in a film of 6 cation planes whose middle was held as in the bulk. The whole stack's atoms and its third cell vector were then relaxed in r²SCAN+rVV10, with PET-MAD proposing the steps. Every other method is a single point on that structure. A barrier is the distance from the Fermi level to the film's band edge, extrapolated to its outermost cations along the straight line of the electrostatic potential at its middle's atoms, whose slope is the field. In a polar (001) fluorite that line is fitted with a tail from each face, which falls to 31% a plane, so its field is the one that the middle would have without the faces' distortions. r²SCAN+rVV10's edges are those of a crystal that repeats the film's middle, on a Γ-centred mesh and without spin–orbit coupling. Each other method's edges are those, moved by its difference from r²SCAN+rVV10 in the bulk. r²SCAN+rVV10, PBEsol, LDA and RPBE, whose gaps are too small, are each self-consistent in the whole stack. The values with HSE06's edges keep r²SCAN+rVV10's potential and Fermi level in the stack. The polarisation is the Berry phase of the crystal that repeats the middle, and the displacement field adds the electrons' response to the film's field, by PBEsol's optical permittivity. A layer's offset is null where it lacks a fifth or more of the bulk's anions. A contact is a pair within 1.2 times the sum of its covalent radii, and isn't a bond where anions lie between two metals.", "known_errors": "These ideal interfaces miss our marks against measured ones, which are rough, oxidised and full of defects. Our 52 barriers with HSE06's edges are a mean of 0.6 eV (28%) off, counting three that we couldn't calculate as wholly wrong, and their changes between electrodes 0.47 eV (94%), with 71% of signs right. In GaN the Fermi level always came out too near the valence band, by up to 1.2 eV. In our own tests, HSE06 in the whole stack differed from its edges alone by a mean of 0.15 eV, and by up to 0.7 (25%). An electrode twice as thick moved two stacks' barriers by up to 0.07 eV (3%), and Quantum ESPRESSO matched VASP's PBEsol barriers to a mean of 0.01 eV (under 1%). These energies have no measured values to be checked against. Faces of nearly the same energy can have very different barriers, and the search can miss a lower one. Between HfO₂, Hf₀.₅Zr₀.₅O₂ and ZrO₂ on one electrode, beyond the usual shift between those films, 30% of the barriers differed by over 0.25 eV (14% of their mean), and the worst by 2.5 eV, which can reverse the change on switching. So such a difference may come from the face that was found, and not from the film or electrode.", "numerical_checks": "The relaxation took 20 DFT points, and left a largest force of 0.019 eV/Å. A single point with spin ended with no moment over 0.05 µB.", "doubts": ["The electrode is strained by up to 6.2%.", "Some of these results are doubtful; see the notes after them."], "the_film's_bulk": {"lattice": "held at the film's in the plane", "atoms_in_its_cell": 12, "that_cell's_r²SCAN+rVV10_edges_A": [5.221, 5.012, 5.038], "angles_deg": [90.0, 90.0, 90.0], "gaps_eV": {"r²SCAN+rVV10": 5.2, "PBEsol": 4.57, "LDA": 4.48, "RPBE": 4.8, "TASK": 6.04, "HSE06": 6.28}, "the_polar_phase's_r²SCAN+rVV10_polarisation_across_the_film_uC_per_cm2": 54.8, "its_PBEsol_optical_permittivity": 5.0}, "the_electrodes": {"crystal": "fcc Pt", "face": "Pt(110)", "r²SCAN+rVV10_bulk_a_b_c_A": [3.935, 3.935, 3.935], "principal_strains_to_fit_the_film_percent": [-4.5, -6.2], "atomic_planes": 7, "atoms_in_its_first_plane": {"Pt": 8}}, "against_the_polar_film": {"about": "Both capacitors have the same atoms and the polar bulk's lattice in the plane, and each has its own lowest interfaces.", "this_film": "Its middle is no longer one crystal: its layers differ, or its cells side by side do, as in domains. So no barrier or polarisation is given.", "the_polar_film": "It stays polar, with 112% of the bulk's polarisation across its middle.", "energy_over_the_polar_capacitor_meV_per_formula_unit": {"r²SCAN+rVV10": 70.0, "PBEsol": 54.0, "LDA": 53.0, "RPBE": 43.0, "the_methods_agree_in_sign": "yes", "PBEsol_on_a_finer_k-mesh": 54.0}, "the_same_for_the_bulk_crystals_in_that_plane_meV_per_formula_unit": {"r²SCAN+rVV10": 90.0, "PBEsol": 83.0, "LDA": 81.0, "RPBE": 84.0}}, "the_film": {"outcome": "Its middle is no longer one crystal: its layers differ, or its cells side by side do, as in domains. So no barrier or polarisation is given.", "between_the_outermost_cation_planes_A": 17.75, "r²SCAN+rVV10_cation_planes_from_the_bottom": {"height_A": [0.0, 2.48, 5.08, 7.57, 10.2, 12.67, 15.32, 17.75], "cations'_offset_above_their_layer's_anions_A": [null, 0.0, 0.04, -0.03, 0.04, -0.04, 0.06, null], "that_offset_in_the_bulk_A": [0.0, 0.0, 0.0, 0.0, 0.0, 0.0, 0.0, 0.0], "states_at_the_Fermi_level_per_eV_and_cation": [0.052, 0.0031, 0.00032, 2.8e-05, 2.4e-05, 0.00024, 0.0028, 0.036], "nearest_phase_of_each_pair_of_neighbouring_layers": ["tetragonal", "tetragonal", "tetragonal", "tetragonal, but distorted", "tetragonal", "tetragonal, but distorted", "tetragonal, but distorted"], "cations'_mean_Bader_charge_e": [2.55, 2.65, 2.64, 2.65, 2.64, 2.65, 2.65, 2.54]}, "r²SCAN+rVV10_interfaces": {"bottom": {"outermost_cations_to_the_electrode's_first_plane_A": 2.67, "that_plane's_buckling_A": 0.76, "outermost_non-metals'_heights_beyond_those_cations_A": {"O": [0.97, 0.98, 0.99, 1.0, 1.0, 1.0]}, "contacts_from_the_film_to_the_electrode": [{"pair": "O–Pt", "per_nm2": 7.6, "shortest_and_mean_A": [2.03, 2.07]}, {"pair": "Hf–Pt", "per_nm2": 15.3, "shortest_and_mean_A": [2.74, 3.13]}], "the_film_is_reconstructed_here": "Its atoms under the outermost cations lie up to 0.9 Å from the bulk's sites.", "Bader_charge_of_the_electrode's_nearer_half_e_per_nm2": -0.33, "outermost_non-metals'_mean_Bader_charges_e": {"O": -1.17}, "search": "PET-MAD relaxed 192 structures, and DFT tried 4. In J/m² over the chosen one they had 0.00, 0.01, 0.05, 0.10 in r²SCAN+rVV10, roughly, and 0.00, 0.03, 0.05, 0.07 on PET-MAD."}, "top": {"outermost_cations_to_the_electrode's_first_plane_A": 2.6, "that_plane's_buckling_A": 0.84, "outermost_non-metals'_heights_beyond_those_cations_A": {"O": [0.97, 0.99, 0.99, 1.05, 1.08, 1.1]}, "contacts_from_the_film_to_the_electrode": [{"pair": "O–Pt", "per_nm2": 7.6, "shortest_and_mean_A": [2.02, 2.08]}, {"pair": "Hf–Pt", "per_nm2": 20.4, "shortest_and_mean_A": [2.72, 3.2]}], "the_film_is_reconstructed_here": "Its atoms under the outermost cations lie up to 1.1 Å from the bulk's sites.", "how_its_atoms_are_counted": "Some like atoms of neighbouring planes overlap in height. ", "Bader_charge_of_the_electrode's_nearer_half_e_per_nm2": -0.52, "outermost_non-metals'_mean_Bader_charges_e": {"O": -1.15}, "search": "PET-MAD relaxed 192 structures, and DFT tried 4. In J/m² over the chosen one they had 0.00, 0.18, 0.21, 0.18 in r²SCAN+rVV10, roughly, and 0.00, 0.09, 0.10, 0.18 on PET-MAD."}}, "r²SCAN+rVV10_structure": {"formula": "O96Hf48Pt56", "cell_A": [[5.221, 0.0, 0.0], [0.0, 15.035, 0.0], [-1.942, -3.765, 32.224]], "only_these_atoms_are_printed": "those from 0.7 Å inside the outermost cations' planes to 3.7 Å outside", "atoms_x_y_z_A": "Pt 1.69 6.24 -3.02; Pt 4.30 6.30 -3.01; Pt 4.31 9.99 -2.79; Pt 1.69 2.55 -2.78; Pt 1.69 10.23 -2.61; Pt 4.30 2.31 -2.60; Pt 1.74 13.56 -2.27; Pt 4.35 13.98 -2.25; O 1.67 5.81 -1.00; O 4.29 6.74 -1.00; O 1.74 8.85 -1.00; O 4.35 3.69 -0.99; O 4.21 10.90 -0.98; O 1.59 1.64 -0.97; Hf 0.76 14.98 -0.12; Hf 3.37 12.58 -0.11; Hf 5.21 5.21 0.04; Hf 2.60 7.34 0.04; Hf 0.42 9.94 0.07; Hf 3.03 2.60 0.08; Hf 4.02 12.61 17.57; Hf 3.40 2.42 17.71; Hf 1.06 10.13 17.75; Hf 3.38 7.48 17.76; Hf 0.77 5.35 17.81; Hf 1.38 14.72 17.89; O 4.82 11.12 18.72; O 4.96 13.93 18.74; O 2.39 13.21 18.74; O 2.45 9.06 18.79; O 2.34 6.17 18.83; O 4.95 6.73 18.85; Pt 4.96 1.49 19.96; Pt 2.32 1.39 19.98; Pt 1.03 3.74 20.08; Pt 3.64 3.72 20.20; Pt 4.96 9.98 20.47; Pt 2.35 10.04 20.56; Pt 2.37 13.93 20.72; Pt 4.97 14.07 20.80; Pt 4.95 6.00 20.82; Pt 2.35 5.94 20.86"}}, "notes_on_the_results": {"doubts": ["In this stack, the film didn't keep its starting state throughout. Its middle is no longer one crystal: its layers differ, or its cells side by side do, as in domains. So no barrier or polarisation is given.", "In this stack, the top electrode's planes 1, 2 and 3, counted from the film, rearranged, with atoms up to 1.0 Å (rms) from its crystal's sites.", "In the capacitor that it's compared with, the top electrode's plane 1, counted from the film, rearranged, with atoms 0.5 Å (rms) from its crystal's sites."]}, "run_times": ["r²SCAN+rVV10 relaxation of the film's bulk crystal in VASP, 2 runs (12 atoms): 265 to 678 s each on 32 vCPUs (AMD EPYC).", "r²SCAN+rVV10, PBEsol, LDA, RPBE, TASK band edges of the film's bulk crystal in VASP, 2 runs (12 atoms): 100 to 105 s each on 32 vCPUs (AMD EPYC).", "HSE06 band edges of the film's bulk crystal in VASP, 2 runs (12 atoms): 1,671 to 2,167 s each on 32 vCPUs (AMD EPYC).", "r²SCAN+rVV10 Berry phases and PBEsol optical permittivity of the film's bulk crystal in VASP (12 atoms): 1,045 s on 32 vCPUs (AMD EPYC).", "r²SCAN+rVV10 relaxation of an electrode's bulk crystal in VASP (4 atoms): 309 s on 16 vCPUs (AMD EPYC).", "search for an interface's structure with the learned potential PET-MAD, 4 runs (128 atoms): 655 to 1,172 s each on 32 vCPUs (AMD EPYC).", "first relaxation of a capacitor with the learned potential PET-MAD, 16 runs (164 to 200 atoms): 17 to 48 s each on 8 vCPUs (AMD EPYC, Intel Xeon).", "r²SCAN+rVV10 relaxation of a capacitor in VASP, with steps from PET-MAD, 19 runs (164 to 200 atoms): 1,436 to 6,609 s each on 32 vCPUs (AMD EPYC, Intel Xeon).", "r²SCAN+rVV10 single point of a capacitor in VASP, with Bader charges by critic2, 2 runs (200 atoms): 1,678 to 1,958 s each on 32 vCPUs (AMD EPYC).", "PBEsol, LDA, RPBE single points of a capacitor in VASP, 2 runs (200 atoms): 1,707 to 2,827 s each on 32 vCPUs (Intel Xeon).", "PBEsol single point of a capacitor in VASP, 2 runs (200 atoms): 1,684 to 1,873 s each on 32 vCPUs (AMD EPYC, Intel Xeon).", "r²SCAN+rVV10 single point of a capacitor with spin in VASP, 2 runs (200 atoms): 4,025 to 4,697 s each on 32 vCPUs (Intel Xeon).", "TASK single point of a capacitor in VASP, 2 runs (200 atoms): 1,377 to 1,700 s each on 32 vCPUs (AMD EPYC).", "fit of a crystal to the film's middle: 3 s on 32 vCPUs (AMD EPYC).", "r²SCAN+rVV10 band edges and Berry phase of a crystal that repeats the film's middle in VASP (12 atoms): 80 s on 32 vCPUs (Intel Xeon)."]}